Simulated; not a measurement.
{"subject": "A step of wet etching: the Si–C bond of Si(OH)₃–CH₂SiH₃, attacked in water by water, helped by ethylenediamine, with 3 further water molecules", "context": "The cluster is a free molecule that stands for one site of SiC or SiCO, with no lattice to hold it. The etchant is met in amine etchants and strippers. Clusters and etchants are crossed systematically, so this needn't be a workable etch, and one step's rate isn't a film's etch rate.", "cluster_smiles": "O[Si:1](O)(O)[CH2:2][SiH3]", "etchant_smiles": "[OH2:3].NCCN", "numbered_atoms": "1 is the centre, 2 leaves it, and 3 or an atom like it attacks. Protons on N, O, S and halogens are free to move, so the names are of the starting forms.", "total_charge": 0, "method": {"search": "A learned potential (OrbMol-v2), with a correction for the solvent that we fitted to DFT, searched at random for the complexes, intermediates and saddles, with protons passing directly or by way of the other molecules. It kept only paths on which the named etchant breaks the named bond, though a water may bind the centre too, and which leave the cluster's other bonds whole. So an attack by another of the molecules, on another bond or on a capping group may be faster. Most of that search ran on a quicker network that we taught to copy the potential, which then refined the lowest. All structures are closed shells, so no path by way of radicals, or of the solid's own electrons and holes, was searched.", "structures_and_vibrations": "B3LYP-D4 in PySCF, in a C-PCM continuum of water with SMD's radii (but at least 2 Å for metals), then converged the lowest candidates, followed each saddle downhill to both its ends by relaxations in short steps, and gave the vibrations, by differences of its forces. Its basis is def2-SVP on H to F, and def2-TZVP on heavier atoms without the main groups' f functions, with diffuse functions on N, chalcogens and halogens. Every structure, vibration and energy here is from DFT or beyond. ", "energies": "Final energies are single points by PySCF, in the def2-TZVPD basis with density fitting, in SMD's continuum of water at 25 °C, with SMD18's radii for Br and I and at least 2 Å for each metal. Elements past Kr have def2's scalar-relativistic core potentials, and there is no other relativity, no spin–orbit coupling and no counterpoise correction. The second continuum is C-PCM, with 1.2 times the van der Waals radii (1.32 Å for H, and at least 2.4 Å for metals) and no surface tensions. The values in a vacuum are on the same structures. There most ions with two or more negative charges don't bind their last electrons, which only the basis holds in. CCSD(T) is a composite estimate of its basis limit in a vacuum, with ωB97M-V's solvation energy added: Hartree–Fock in quadruple zeta, MP2's correlation extrapolated from triple and quadruple zeta (both by PySCF), and Psi4's DLPNO-CCSD(T) less its local MP2 in triple zeta, with its normal cut-offs, but for a tight one on pairs and looser ones on triples. The bases are jun-cc-pV(n+d)Z for H, B to F and Al to Cl, cc-pwCVnZ for the d block, and aug-cc-pwCVnZ less its highest diffuse shell for the heavier p block, with core potentials from Cu on. The d block's outer cores and the heavier p block's d shells are correlated, and other cores are frozen. On 14 small reactions of ours, the local approximation was 0.014 eV (0.6% of their mean size) from canonical CCSD(T) on average, and at most 0.04 eV (3%), and bound every complex a little too weakly.", "charges_and_bond_orders": "Charges, Wiberg's bond orders (both in intrinsic atomic orbitals) and frontier levels are ωB97M-V's in SMD. Atoms are numbered by their lines in that point's own structure, and angles are in degrees.", "free_energies": "A free energy adds to each method's energy the zero-point and thermal terms of a rigid rotor and harmonic oscillator, with Grimme's free-rotor entropy for soft modes, at 1 mol/L. Each state is the lowest arrangement that was found for it, with no symmetry number or entropy of conformers, so values are for one bond. Changes of conformer and of hydrogen bonds, the moves of protons away from an intermediate's centre or within the reactants' and products' complexes, and a metal's uptake of water are all taken to be fast.", "barriers_and_rates": "The barrier is the largest rise in free energy along the path, from the separate reactants, their complex, or any intermediate that is reached before that rise's top. B3LYP-D4, with estimated thermal terms, judges which minima off the path are so reached. But where such a minimum seemed deep enough to raise the barrier, and its way in lay within about 30 kJ/mol of that top, ωB97M-V at 25 °C settles it for all methods. Every method's barrier is along the path that is lowest by ωB97M-V, which needn't be its own lowest. Rates are Eyring's, with no tunnelling or recrossing. The continuum is that of pure water at 25 °C at every temperature, which is a rough stand-in for a hot or concentrated bath, and its own entropy is counted in the energy. Bringing molecules together costs a gas's entropy here, so a barrier from the separate reactants probably grows too fast with temperature, by roughly 15 kJ/mol in 100 K, and these rates give no reliable activation energy."}, "known_errors": "These calculations missed their check against measurements, in every method. On 31 measured rates of molecules in water, ωB97M-V's barriers are 13 kJ/mol (17%) off on average, which is over a hundredfold in rate. It orders 49 of 53 clearly different pairs of molecules' rates rightly, but its differences are about as far off as the measured ones are large. Against 19 etch rates of Si, Ge and their compounds, each taken as one site's barrier, it's 27 kJ/mol (30%) off, and orders only 16 of 21 clear pairs rightly, so it doesn't predict selectivities. Its 22 activation energies are 30 kJ/mol (51%) too low on average. No molecule tested an oxidation, fluoride's attack on Si, or any bond of Si or Ge but Si–O, and nothing tested HfO₂, ZrO₂, a low-k film or any III–V compound but AlN. Water's own path also runs in such a bath, so a barrier above water's doesn't mean that this etchant slows the step. In our own tests, three new searches in place of the one, with an earlier and less thorough way of following them up, moved 102 barriers by 4 kJ/mol (6%) on average, 13 of them by over 10, and by at most 26. Converging and vibrating the structures again in a triple-zeta basis on every atom moved 21 smaller cases' barriers by 1.2 kJ/mol (1.4%) on average, and by at most 4. The forces leave out the grid's response. Adding it, on a finer grid, moved 34 structures' free energies by 0.3 kJ/mol on average (0.4% of a typical barrier), and by at most 3.", "separate_reactants": {"about": "The zero of every level is the cluster alone at 1 mol/L, and the etchant together with its waters at 1 mol/L, each in the continuum.", "cluster": {"centre": "Si2", "centre's_charge": 1.86, "centre's_neighbours": [{"atoms": "Si2–C5", "group": "CH₂(Si), which leaves", "length_ang": 1.842, "bond_order": 0.78, "charge": -1.14}, {"atoms": "Si2–O1", "group": "OH", "length_ang": 1.65, "bond_order": 0.75, "charge": -0.92, "hydrogen_bonds_accepted": 0, "angle_from_the_leaving_atom": 107}, {"atoms": "Si2–O3", "group": "OH", "length_ang": 1.645, "bond_order": 0.75, "charge": -0.92, "hydrogen_bonds_accepted": 0, "angle_from_the_leaving_atom": 108}, {"atoms": "Si2–O4", "group": "OH", "length_ang": 1.652, "bond_order": 0.75, "charge": -0.91, "hydrogen_bonds_accepted": 0, "angle_from_the_leaving_atom": 115}], "highest_filled_eV": -10.857, "lowest_empty_eV": 0.716}, "etchant_with_its_waters": {"molecules": "C₂H₈N₂ + 4 H₂O", "highest_filled_eV": -9.673}}, "mechanism": "associative: the centre takes a new group, and the bond breaks afterwards", "lowest_path_found": [{"point": "the reactants' complex", "molecules": "Si₂CH₇O₃⁻ + C₂H₉N₂⁺ + 4 H₂O", "free_energy_at_25_C_kJ_per_mol": {"ωB97M-V": 8.1, "PBE0-D3(BJ)": -1.3, "r²SCAN-D4": -3.4, "LC-ωPBE-D3(BJ)": 5.0, "ωB97M-V in C-PCM": 6.3}, "energy_without_thermal_terms_by_ωB97M-V_kJ_per_mol": -56.4, "centre": "Si2", "centre's_charge": 1.78, "centre's_neighbours": [{"atoms": "Si2–C5", "group": "CH₂(Si), which leaves", "length_ang": 1.87, "bond_order": 0.73, "charge": -1.13}, {"atoms": "Si2–O1", "group": "OH", "length_ang": 1.653, "bond_order": 0.75, "charge": -0.96, "hydrogen_bonds_accepted": 0, "angle_from_the_leaving_atom": 108}, {"atoms": "Si2–O3", "group": "O", "length_ang": 1.611, "bond_order": 0.87, "charge": -1.04, "hydrogen_bonds_accepted": 3, "angle_from_the_leaving_atom": 112}, {"atoms": "Si2–O4", "group": "OH", "length_ang": 1.67, "bond_order": 0.71, "charge": -0.95, "hydrogen_bonds_accepted": 0, "angle_from_the_leaving_atom": 109}]}, {"point": "saddle 1", "what": "Between the two ends of its descents, Si2–O7 forms and H23 moves from O7 to N11.", "unstable_mode_per_cm": "242i", "that_mode_mostly_changes": ["N11–H23", "O7–H23"], "free_energy_at_25_C_kJ_per_mol": {"ωB97M-V": 61.6, "PBE0-D3(BJ)": 62.0, "r²SCAN-D4": 52.8, "LC-ωPBE-D3(BJ)": 61.9, "ωB97M-V in C-PCM": 60.0}, "energy_without_thermal_terms_by_ωB97M-V_kJ_per_mol": -2.4, "centre": "Si2", "centre's_charge": 1.76, "centre's_neighbours": [{"atoms": "Si2–C5", "group": "CH₂(Si), which leaves", "length_ang": 1.879, "bond_order": 0.75, "charge": -1.1}, {"atoms": "Si2–O1", "group": "OH", "length_ang": 1.686, "bond_order": 0.69, "charge": -0.9, "hydrogen_bonds_accepted": 1, "angle_from_the_leaving_atom": 122}, {"atoms": "Si2–O3", "group": "OH", "length_ang": 1.759, "bond_order": 0.57, "charge": -0.9, "hydrogen_bonds_accepted": 1, "angle_from_the_leaving_atom": 96}, {"atoms": "Si2–O4", "group": "OH", "length_ang": 1.676, "bond_order": 0.72, "charge": -0.89, "hydrogen_bonds_accepted": 1, "angle_from_the_leaving_atom": 118}, {"atoms": "Si2–O7", "group": "OH₂", "length_ang": 1.959, "bond_order": 0.37, "charge": -0.76, "hydrogen_bonds_accepted": 0, "angle_from_the_leaving_atom": 88}], "other_changing_bonds": [{"atoms": "O7–H23", "length_ang": 1.118, "bond_order": 0.52}, {"atoms": "N11–H23", "length_ang": 1.416, "bond_order": 0.33}]}, {"point": "intermediate 1", "what": "an adduct", "molecules": "Si₂CH₉O₄⁻ + C₂H₉N₂⁺ + 3 H₂O", "free_energy_at_25_C_kJ_per_mol": {"ωB97M-V": 47.3, "PBE0-D3(BJ)": 49.3, "r²SCAN-D4": 44.6, "LC-ωPBE-D3(BJ)": 47.3, "ωB97M-V in C-PCM": 51.1}, "energy_without_thermal_terms_by_ωB97M-V_kJ_per_mol": -29.2, "centre": "Si2", "centre's_charge": 1.76, "centre's_neighbours": [{"atoms": "Si2–C5", "group": "CH₂(Si), which leaves", "length_ang": 1.896, "bond_order": 0.71, "charge": -1.11}, {"atoms": "Si2–O1", "group": "OH", "length_ang": 1.702, "bond_order": 0.68, "charge": -0.93, "hydrogen_bonds_accepted": 0, "angle_from_the_leaving_atom": 122}, {"atoms": "Si2–O3", "group": "OH", "length_ang": 1.698, "bond_order": 0.69, "charge": -0.91, "hydrogen_bonds_accepted": 1, "angle_from_the_leaving_atom": 117}, {"atoms": "Si2–O4", "group": "OH", "length_ang": 1.783, "bond_order": 0.55, "charge": -0.98, "hydrogen_bonds_accepted": 0, "angle_from_the_leaving_atom": 94}, {"atoms": "Si2–O13", "group": "OH", "length_ang": 1.844, "bond_order": 0.48, "charge": -0.86, "hydrogen_bonds_accepted": 2, "angle_from_the_leaving_atom": 89}]}, {"point": "saddle 2", "what": "Between the two ends of its descents, Si2–C5 breaks and H17 moves from O4 to C5.", "unstable_mode_per_cm": "185i", "that_mode_mostly_changes": ["Si2–C5", "C5–H17"], "free_energy_at_25_C_kJ_per_mol": {"ωB97M-V": 117.8, "PBE0-D3(BJ)": 114.9, "r²SCAN-D4": 107.3, "LC-ωPBE-D3(BJ)": 129.1, "ωB97M-V in C-PCM": 114.8}, "energy_without_thermal_terms_by_ωB97M-V_kJ_per_mol": 51.5, "centre": "Si2", "centre's_charge": 1.88, "centre's_neighbours": [{"atoms": "Si2–C5", "group": "CH₂(Si), which leaves", "length_ang": 2.826, "bond_order": 0.17, "charge": -1.25}, {"atoms": "Si2–O1", "group": "OH", "length_ang": 1.651, "bond_order": 0.74, "charge": -0.91, "hydrogen_bonds_accepted": 0, "angle_from_the_leaving_atom": 78}, {"atoms": "Si2–O3", "group": "OH", "length_ang": 1.667, "bond_order": 0.69, "charge": -0.89, "hydrogen_bonds_accepted": 1, "angle_from_the_leaving_atom": 80}, {"atoms": "Si2–O4", "group": "OH", "length_ang": 1.666, "bond_order": 0.69, "charge": -0.89, "hydrogen_bonds_accepted": 1, "angle_from_the_leaving_atom": 76}, {"atoms": "Si2–O7", "group": "OH", "length_ang": 1.644, "bond_order": 0.73, "charge": -0.92, "hydrogen_bonds_accepted": 1, "angle_from_the_leaving_atom": 178}], "other_changing_bonds": [{"atoms": "C5–H17", "length_ang": 2.186, "bond_order": 0.04}]}, {"point": "the products' complex", "molecules": "SiH₃O₄⁻ + C₂H₉N₂⁺ + SiCH₆ + 3 H₂O", "free_energy_at_25_C_kJ_per_mol": {"ωB97M-V": -74.1, "PBE0-D3(BJ)": -74.1, "r²SCAN-D4": -86.0, "LC-ωPBE-D3(BJ)": -75.1, "ωB97M-V in C-PCM": -69.5}, "energy_without_thermal_terms_by_ωB97M-V_kJ_per_mol": -134.9, "centre": "Si2", "centre's_charge": 1.87, "centre's_neighbours": [{"atoms": "Si2–C5", "group": "CH₃(Si), which leaves", "length_ang": 4.126, "bond_order": 0, "charge": -0.88}, {"atoms": "Si2–O1", "group": "OH", "length_ang": 1.643, "bond_order": 0.75, "charge": -0.96, "hydrogen_bonds_accepted": 0}, {"atoms": "Si2–O3", "group": "O", "length_ang": 1.599, "bond_order": 0.87, "charge": -1.04, "hydrogen_bonds_accepted": 3}, {"atoms": "Si2–O4", "group": "OH", "length_ang": 1.668, "bond_order": 0.7, "charge": -0.93, "hydrogen_bonds_accepted": 0}, {"atoms": "Si2–O13", "group": "OH", "length_ang": 1.648, "bond_order": 0.74, "charge": -0.95, "hydrogen_bonds_accepted": 0}]}], "barrier": {"at_25_C_kJ_per_mol": {"ωB97M-V": 117.8, "PBE0-D3(BJ)": 116.3, "r²SCAN-D4": 110.6, "LC-ωPBE-D3(BJ)": 129.1, "ωB97M-V in C-PCM": 114.8}, "range_over_the_methods_kJ_per_mol": 18.5, "that_range_as_percent_of_ωB97M-V's_barrier": 16, "by_ωB97M-V_it_runs": "from the separate reactants to saddle 2", "its_parts_by_ωB97M-V_kJ_per_mol": {"energy_in_a_vacuum": 53.2, "the_continuum": -1.6, "zero_point_energy": 10.5, "thermal_enthalpy": -2.3, "minus_T_times_entropy": 58.0}, "the_same_rise_by_the_structures'_B3LYP-D4_kJ_per_mol": 127.5}, "rates": [{"celsius": 25, "barrier_by_ωB97M-V_kJ_per_mol": 117.8, "log10_of_the_rate_per_second_with_1_mol_per_L_of_etchant": {"ωB97M-V": -7.8, "PBE0-D3(BJ)": -7.6, "r²SCAN-D4": -6.6, "LC-ωPBE-D3(BJ)": -9.8, "ωB97M-V in C-PCM": -7.3}, "log10_of_the_dilute_rate_constant_from_the_separate_reactants_by_ωB97M-V_L_per_mol_s": -7.8}, {"celsius": 80, "barrier_by_ωB97M-V_kJ_per_mol": 128.9, "log10_of_the_rate_per_second_with_1_mol_per_L_of_etchant": {"ωB97M-V": -6.2, "PBE0-D3(BJ)": -5.8, "r²SCAN-D4": -4.6, "LC-ωPBE-D3(BJ)": -7.9, "ωB97M-V in C-PCM": -5.8}}], "another_path": {"mechanism": "associative: the centre takes a new group, and the bond breaks afterwards", "points": ["the reactants' complex", {"point": "saddle 3", "what": "Between the two ends of its descents, Si2–O7 forms and H26 moves from O7 to N11.", "unstable_mode_per_cm": "174i", "that_mode_mostly_changes": ["Si2–O7"], "free_energy_at_25_C_kJ_per_mol": {"ωB97M-V": 105.2, "PBE0-D3(BJ)": 100.6, "r²SCAN-D4": 89.7, "LC-ωPBE-D3(BJ)": 102.5, "ωB97M-V in C-PCM": 114.3}, "energy_without_thermal_terms_by_ωB97M-V_kJ_per_mol": 37.8, "centre": "Si2", "centre's_charge": 1.73, "centre's_neighbours": [{"atoms": "Si2–C5", "group": "CH₂(Si), which leaves", "length_ang": 1.884, "bond_order": 0.73, "charge": -1.11}, {"atoms": "Si2–O1", "group": "OH", "length_ang": 1.753, "bond_order": 0.6, "charge": -0.97, "hydrogen_bonds_accepted": 0, "angle_from_the_leaving_atom": 95}, {"atoms": "Si2–O3", "group": "O", "length_ang": 1.611, "bond_order": 0.92, "charge": -1.08, "hydrogen_bonds_accepted": 2, "angle_from_the_leaving_atom": 123}, {"atoms": "Si2–O4", "group": "OH", "length_ang": 1.71, "bond_order": 0.64, "charge": -0.88, "hydrogen_bonds_accepted": 1, "angle_from_the_leaving_atom": 116}, {"atoms": "Si2–O7", "group": "OH", "length_ang": 2.246, "bond_order": 0.24, "charge": -0.86, "hydrogen_bonds_accepted": 2, "angle_from_the_leaving_atom": 84}], "other_changing_bonds": [{"atoms": "O7–H26", "length_ang": 1.449, "bond_order": 0.25}, {"atoms": "N11–H26", "length_ang": 1.128, "bond_order": 0.62}]}, {"point": "intermediate 2", "what": "an adduct", "molecules": "Si₂CH₈O₄²⁻ + C₂H₁₀N₂²⁺ + 3 H₂O", "free_energy_at_25_C_kJ_per_mol": {"ωB97M-V": 101.7, "PBE0-D3(BJ)": 96.8, "r²SCAN-D4": 87.8, "LC-ωPBE-D3(BJ)": 97.5, "ωB97M-V in C-PCM": 115.4}, "energy_without_thermal_terms_by_ωB97M-V_kJ_per_mol": 30.1, "centre": "Si2", "centre's_charge": 1.72, "centre's_neighbours": [{"atoms": "Si2–C5", "group": "CH₂(Si), which leaves", "length_ang": 1.901, "bond_order": 0.71, "charge": -1.1}, {"atoms": "Si2–O1", "group": "OH", "length_ang": 1.81, "bond_order": 0.54, "charge": -0.99, "hydrogen_bonds_accepted": 0, "angle_from_the_leaving_atom": 91}, {"atoms": "Si2–O3", "group": "O", "length_ang": 1.632, "bond_order": 0.86, "charge": -1.08, "hydrogen_bonds_accepted": 2, "angle_from_the_leaving_atom": 122}, {"atoms": "Si2–O4", "group": "OH", "length_ang": 1.726, "bond_order": 0.62, "charge": -0.87, "hydrogen_bonds_accepted": 1, "angle_from_the_leaving_atom": 118}, {"atoms": "Si2–O7", "group": "OH", "length_ang": 1.934, "bond_order": 0.4, "charge": -0.85, "hydrogen_bonds_accepted": 2, "angle_from_the_leaving_atom": 89}]}, {"point": "saddle 4", "what": "Between the two ends of its descents, Si2–C5 breaks and H17 moves from O4 to C5.", "unstable_mode_per_cm": "203i", "that_mode_mostly_changes": ["Si2–C5"], "free_energy_at_25_C_kJ_per_mol": {"ωB97M-V": 135.1, "PBE0-D3(BJ)": 129.0, "r²SCAN-D4": 121.4, "LC-ωPBE-D3(BJ)": 140.4, "ωB97M-V in C-PCM": 140.4}, "energy_without_thermal_terms_by_ωB97M-V_kJ_per_mol": 65.7, "centre": "Si2", "centre's_charge": 1.83, "centre's_neighbours": [{"atoms": "Si2–C5", "group": "CH₂(Si), which leaves", "length_ang": 2.72, "bond_order": 0.21, "charge": -1.23}, {"atoms": "Si2–O1", "group": "O", "length_ang": 1.606, "bond_order": 0.85, "charge": -1.03, "hydrogen_bonds_accepted": 3, "angle_from_the_leaving_atom": 88}, {"atoms": "Si2–O3", "group": "OH", "length_ang": 1.69, "bond_order": 0.66, "charge": -0.89, "hydrogen_bonds_accepted": 1, "angle_from_the_leaving_atom": 77}, {"atoms": "Si2–O4", "group": "OH", "length_ang": 1.672, "bond_order": 0.71, "charge": -0.92, "hydrogen_bonds_accepted": 0, "angle_from_the_leaving_atom": 80}, {"atoms": "Si2–O7", "group": "OH", "length_ang": 1.704, "bond_order": 0.64, "charge": -0.95, "hydrogen_bonds_accepted": 0, "angle_from_the_leaving_atom": 171}]}, "the products' complex"], "barrier_at_25_C_kJ_per_mol": {"ωB97M-V": 135.1, "PBE0-D3(BJ)": 130.3, "r²SCAN-D4": 124.7, "LC-ωPBE-D3(BJ)": 140.4, "ωB97M-V in C-PCM": 140.4}}, "net_reaction": {"about": "That bond's reaction with the neutral reagent, between separate molecules in the continuum with no explicit water, each at 1 mol/L but for water, which is pure. Against eight measured equilibria, ωB97M-V's net reactions are 28 kJ/mol (109%) too favourable for the four in which HF replaces a borate's OH, and 6 (47%) off on average for the rest.", "smiles": "O + O[Si](O)(O)C[SiH3] >> C[SiH3] + O[Si](O)(O)O", "free_energy_at_25_C_kJ_per_mol": {"ωB97M-V": -95.7, "PBE0-D3(BJ)": -90.2, "r²SCAN-D4": -100.4, "LC-ωPBE-D3(BJ)": -89.5, "CCSD(T)": -96.1, "ωB97M-V in C-PCM": -101.7}, "energy_without_thermal_terms_by_ωB97M-V_kJ_per_mol": -82.9}, "starts_in_the_search": 8343, "series": ["Si–CH₂SiH₃, with OH or F on the centre, in which what changes is the number of F groups on the centre", "Si(OH)₃ bound to a bridging C, in which what changes is the group that leaves", "Si(OH)–CH₂SiH₃, with OH or CH₂SiH₃ on the centre, in which what changes is the number of CH₂SiH₃ groups on the centre", "Si(OH)₃ bound to SiH₃ through a bridge, in which what changes is the bridge", "Si(OH)₃–CH₂SiH₃ with each etchant"], "structures_ang": {"the separate cluster": ["O -1.089 -1.054 -1.231", "Si 0.405 -0.538 -0.759", "O 1.176 -1.625 0.206", "O 1.382 -0.367 -2.080", "C 0.154 1.007 0.211", "Si -0.851 0.900 1.792", "H -1.162 -1.797 -1.848", "H 1.518 -2.446 -0.178", "H 1.048 0.132 -2.840", "H -0.332 1.747 -0.449", "H 1.149 1.413 0.467", "H -0.219 -0.029 2.763", "H -0.950 2.239 2.430", "H -2.228 0.418 1.516"], "the reactants' complex": ["O 0.130 -1.967 -1.393", "Si -0.964 -1.033 -0.579", "O -0.294 -0.269 0.671", "O -1.521 0.070 -1.703", "C -2.376 -2.142 -0.055", "Si -2.040 -3.267 1.399", "O -1.864 1.328 2.005", "N 2.660 -1.215 -0.719", "C 3.209 0.058 -1.207", "C 2.159 1.144 -1.388", "N 1.507 1.554 -0.114", "O -2.515 2.339 -0.403", "O 1.511 -1.377 2.246", "O -0.190 3.768 -0.697", "H 1.094 -1.705 -1.232", "H -2.526 0.791 2.465", "H -1.953 0.868 -1.325", "H -3.243 -1.507 0.204", "H -2.683 -2.761 -0.917", "H -1.856 -2.486 2.651", "H -3.165 -4.215 1.631", "H -0.813 -4.082 1.190", "H 3.340 -1.961 -0.874", "H -1.255 0.666 1.540", "H 2.506 -1.183 0.294", "H 0.932 2.411 -0.275", "H 3.658 -0.115 -2.197", "H 4.015 0.441 -0.553", "H 1.360 0.815 -2.067", "H 2.633 2.034 -1.823", "H 0.828 0.806 0.253", "H 2.199 1.769 0.612", "H -3.404 2.716 -0.484", "H -2.425 2.027 0.538", "H 0.795 -0.970 1.674", "H 1.712 -0.702 2.911", "H -0.084 4.024 -1.626", "H -1.074 3.329 -0.653"], "saddle 1": ["O 0.974 0.588 0.750", "Si 0.072 1.485 -0.356", "O -0.158 2.761 0.833", "O -1.567 1.174 -0.511", "C 0.886 2.567 -1.658", "Si 2.739 2.691 -1.467", "O 0.465 -0.066 -1.487", "N -0.952 -1.971 0.939", "C -0.157 -3.204 0.866", "C 0.480 -3.410 -0.502", "N 1.418 -2.322 -0.850", "O -0.958 2.249 3.351", "O -2.950 0.846 1.909", "O -2.433 -1.340 -1.248", "H 1.073 1.032 1.604", "H -0.641 3.533 0.507", "H -1.842 0.326 -0.932", "H 0.484 3.593 -1.597", "H 0.684 2.189 -2.674", "H 3.112 3.229 -0.131", "H 3.396 1.365 -1.618", "H 3.335 3.597 -2.489", "H 0.845 -1.067 -1.164", "H 0.001 -0.148 -2.332", "H -0.339 -1.153 1.005", "H -1.515 -1.970 1.791", "H -0.822 -4.060 1.058", "H 0.635 -3.231 1.640", "H -0.298 -3.445 -1.281", "H 0.998 -4.383 -0.502", "H 1.946 -2.579 -1.688", "H 2.116 -2.204 -0.108", "H -0.280 1.687 3.753", "H -0.613 2.459 2.441", "H -2.333 1.268 2.544", "H -2.497 0.973 1.045", "H -1.932 -1.650 -0.419", "H -3.371 -1.410 -1.020"], "intermediate 1": ["O 2.970 1.071 -1.020", "Si 1.441 0.385 -1.313", "O 0.111 1.372 -1.686", "O 1.884 0.265 -3.035", "C 1.118 -1.476 -1.134", "Si 2.656 -2.498 -0.889", "O 1.482 -1.100 2.527", "N -1.559 0.002 0.900", "C -2.334 1.071 1.579", "C -2.538 2.287 0.690", "N -1.264 2.856 0.232", "O -0.957 -2.320 2.495", "O 1.122 0.583 0.493", "O -2.161 -0.162 -1.992", "H 3.470 1.177 -1.842", "H 2.272 -1.636 2.363", "H 1.160 -0.050 -3.592", "H 0.634 -1.853 -2.051", "H 0.446 -1.700 -0.290", "H 2.343 -3.953 -0.787", "H 3.375 -2.130 0.362", "H 3.617 -2.341 -2.013", "H -1.944 -0.218 -0.037", "H 1.413 -0.487 1.739", "H -1.531 -0.873 1.463", "H -0.704 3.162 1.032", "H -3.309 0.658 1.871", "H -1.786 1.339 2.495", "H -3.148 3.009 1.262", "H -3.125 1.999 -0.197", "H -1.443 3.694 -0.324", "H -0.326 1.859 -0.930", "H -0.917 -3.125 1.958", "H -0.024 -1.984 2.525", "H 1.365 1.460 0.822", "H -0.552 0.283 0.760", "H -1.924 -1.004 -2.408", "H -1.331 0.377 -2.026"], "saddle 2": ["O -0.408 -2.344 -2.390", "Si -0.161 -1.460 -1.017", "O 1.423 -1.038 -0.722", "O -1.040 -1.878 0.335", "C 0.903 -3.972 -0.278", "Si 1.763 -4.079 1.317", "O -0.833 -0.022 -1.447", "N -1.987 1.632 0.292", "C -1.963 3.029 -0.164", "C -0.680 3.755 0.206", "N 0.547 3.094 -0.322", "O 0.242 1.958 -2.917", "O 1.419 0.951 1.236", "O -0.716 -0.246 2.572", "H -0.034 -3.235 -2.282", "H 1.928 -1.821 -0.442", "H -0.679 -2.748 0.605", "H 0.074 -4.702 -0.349", "H 1.596 -4.160 -1.120", "H 2.447 -5.351 1.763", "H 2.860 -3.058 1.405", "H 0.842 -3.772 2.462", "H -1.716 1.561 1.276", "H -1.222 0.591 -0.724", "H -2.942 1.274 0.238", "H 1.345 3.738 -0.276", "H -2.789 3.623 0.266", "H -2.094 3.040 -1.258", "H -0.566 3.823 1.298", "H -0.715 4.774 -0.200", "H 0.817 2.250 0.248", "H 0.448 2.791 -1.319", "H 1.091 1.690 -3.300", "H -0.115 1.142 -2.477", "H 0.694 0.595 1.800", "H 1.547 0.252 0.557", "H -0.435 -0.814 3.305", "H -0.890 -0.863 1.824"], "the products' complex": ["O -1.201 0.150 -1.800", "Si -0.103 1.243 -1.249", "O 0.869 0.656 -0.123", "O 0.869 1.754 -2.504", "C -1.895 0.449 2.383", "Si -3.357 -0.207 1.423", "O 0.187 4.241 0.959", "N 0.262 -1.819 0.528", "C 1.069 -2.818 -0.227", "C 1.167 -2.494 -1.710", "N -0.154 -2.321 -2.333", "O 3.463 0.194 -0.523", "O -1.052 2.498 -0.756", "O 1.429 2.062 2.029", "H -0.863 -0.781 -1.988", "H -1.523 -0.312 3.088", "H 0.419 2.154 -3.263", "H -1.075 0.714 1.699", "H -2.173 1.347 2.956", "H -3.885 0.805 0.471", "H -2.971 -1.415 0.641", "H -4.466 -0.598 2.335", "H 0.694 3.525 1.424", "H 0.861 4.801 0.544", "H 0.348 -1.969 1.539", "H 0.548 -0.793 0.306", "H 0.611 -3.805 -0.068", "H 2.076 -2.828 0.212", "H 1.739 -1.565 -1.854", "H 1.751 -3.308 -2.173", "H -0.044 -2.238 -3.345", "H -0.734 -3.151 -2.181", "H 3.920 0.949 -0.127", "H 2.491 0.392 -0.399", "H -0.736 -1.907 0.303", "H -0.618 3.184 -0.192", "H 1.202 1.493 1.230", "H 0.876 1.718 2.747"], "saddle 3": ["O 2.912 -0.579 -1.748", "Si 1.246 -0.500 -1.208", "O 0.844 0.981 -1.696", "O 1.628 -0.700 0.447", "C 0.702 -2.055 -2.122", "Si -0.276 -1.715 -3.671", "O -0.796 -0.622 -0.282", "N 0.256 -0.618 2.783", "C -0.135 0.738 3.254", "C -1.296 1.337 2.481", "N -0.992 1.575 1.052", "O 1.370 2.871 0.003", "O -1.508 1.982 -2.120", "O -1.751 -2.194 1.544", "H 3.320 0.298 -1.770", "H -1.425 -0.495 -1.006", "H 2.585 -0.761 0.577", "H 0.088 -2.700 -1.474", "H 1.595 -2.630 -2.420", "H 0.489 -0.875 -4.632", "H -0.634 -2.974 -4.385", "H -1.552 -1.010 -3.374", "H 0.792 -0.599 1.869", "H -1.399 -1.646 0.759", "H 0.861 -1.076 3.474", "H -0.898 0.619 0.460", "H -0.431 0.658 4.308", "H 0.756 1.380 3.195", "H -1.555 2.293 2.957", "H -2.177 0.682 2.534", "H -1.750 2.107 0.614", "H -0.122 2.125 0.906", "H 1.229 2.129 -0.683", "H 2.218 2.671 0.425", "H -1.568 2.098 -3.078", "H -0.599 1.550 -1.964", "H -0.563 -1.243 2.610", "H -1.461 -3.103 1.379"], "intermediate 2": ["O 2.788 -0.623 -1.674", "Si 1.060 -0.535 -1.143", "O 0.806 0.982 -1.687", "O 1.554 -0.765 0.495", "C 0.623 -2.069 -2.176", "Si -0.137 -1.631 -3.817", "O -0.699 -0.608 -0.343", "N 0.259 -0.602 2.851", "C -0.085 0.774 3.300", "C -1.244 1.387 2.536", "N -0.954 1.623 1.101", "O 1.354 2.845 0.004", "O -1.512 1.957 -2.246", "O -1.746 -2.143 1.530", "H 3.152 0.271 -1.737", "H -1.369 -0.447 -1.023", "H 2.518 -0.816 0.548", "H -0.090 -2.720 -1.645", "H 1.528 -2.661 -2.389", "H 0.782 -0.816 -4.657", "H -0.493 -2.838 -4.618", "H -1.395 -0.848 -3.649", "H 0.793 -0.619 1.930", "H -1.350 -1.640 0.753", "H 0.850 -1.069 3.548", "H -0.859 0.709 0.532", "H -0.368 0.724 4.359", "H 0.821 1.390 3.213", "H -1.482 2.352 3.004", "H -2.136 0.748 2.598", "H -1.720 2.151 0.668", "H -0.081 2.171 0.934", "H 1.204 2.101 -0.691", "H 2.213 2.652 0.406", "H -1.912 1.344 -2.879", "H -0.603 1.536 -2.020", "H -0.578 -1.201 2.689", "H -1.491 -3.068 1.396"], "saddle 4": ["O -0.600 0.801 -0.145", "Si -1.430 0.951 1.222", "O -0.641 0.492 2.645", "O -3.098 0.832 1.238", "C -1.730 -1.752 1.250", "Si -2.430 -2.372 -0.305", "O -1.323 2.634 1.461", "N 1.114 -1.120 -0.691", "C 2.434 -0.612 -0.236", "C 2.709 0.803 -0.718", "N 1.854 1.808 -0.031", "O -1.344 0.897 -2.639", "O 1.918 1.473 2.806", "O 0.637 -0.787 -3.500", "H 0.315 -0.462 -0.383", "H -0.679 -0.480 2.682", "H -3.330 -0.111 1.214", "H -0.709 -2.154 1.405", "H -2.345 -2.059 2.119", "H -1.550 -2.078 -1.478", "H -2.738 -3.843 -0.481", "H -3.749 -1.728 -0.621", "H 1.056 -1.165 -1.730", "H -1.773 2.962 2.253", "H 0.939 -2.058 -0.319", "H 2.024 2.750 -0.398", "H 3.215 -1.276 -0.630", "H 2.459 -0.666 0.861", "H 2.537 0.891 -1.800", "H 3.760 1.048 -0.515", "H 0.813 1.563 -0.140", "H 2.030 1.818 0.998", "H -2.219 0.490 -2.720", "H -1.131 0.872 -1.651", "H 0.991 1.124 2.826", "H 1.901 2.261 3.369", "H -0.127 -0.196 -3.270", "H 0.240 -1.547 -3.950"]}, "run_times": ["search by a learned potential (OrbMol-v2) plus a model of solvation (38 atoms): 1,045 s on 32 vCPUs (Intel Xeon).", "convergence of saddles, with the descents to their ends, by B3LYP-D4 in C-PCM water, in PySCF, 4 runs (38 atoms): 1,137 to 1,282 s each on 16 vCPUs (AMD EPYC).", "relaxation of the lowest candidates by B3LYP-D4 in C-PCM water, in PySCF, 4 runs (38 atoms): 527 to 1,078 s each on 16 vCPUs (AMD EPYC, Intel Xeon).", "vibrations by B3LYP-D4 in C-PCM water, in PySCF, 8 runs (38 atoms): 1,062 to 1,715 s each on 32 vCPUs (AMD EPYC).", "search by a learned potential (OrbMol-v2) plus a model of solvation, 2 runs (14 to 24 atoms): 36 to 1,442 s each on 16 vCPUs (AMD EPYC).", "relaxation of the lowest candidates by B3LYP-D4 in C-PCM water, in PySCF, 4 runs (3 to 14 atoms): 17 to 429 s each on 4 vCPUs (AMD EPYC, Intel Xeon).", "vibrations by B3LYP-D4 in C-PCM water, in PySCF, 4 runs (3 to 14 atoms): 7 to 440 s each on 4 vCPUs (AMD EPYC, Intel Xeon).", "relaxation of the lowest candidates by B3LYP-D4 in C-PCM water, in PySCF (24 atoms): 288 s on 8 vCPUs (Intel Xeon).", "vibrations by B3LYP-D4 in C-PCM water, in PySCF (24 atoms): 399 s on 16 vCPUs (AMD EPYC).", "search by a learned potential (OrbMol-v2) plus a model of solvation, 3 runs (3 to 9 atoms): 10 to 208 s each on 4 vCPUs (AMD EPYC, Intel Xeon).", "def2-TZVPD single points in PySCF, in four functionals in SMD water, and in ωB97M-V also in C-PCM and a vacuum, 8 runs (38 atoms): 1,126 to 1,546 s each on 8 vCPUs (AMD EPYC, Intel Xeon).", "def2-TZVPD single points in PySCF, in four functionals in SMD water, and in ωB97M-V also in C-PCM and a vacuum, 5 runs (3 to 24 atoms): 18 to 461 s each on 4 vCPUs (AMD EPYC, Intel Xeon)."]}